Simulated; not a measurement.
{"material": "amorphous SiO₂/largely crystalline HfO₂ with an oxide layer of 75% B and 25% Ba", "family": "dipole layers between amorphous silica and largely crystalline hafnia", "design": {"dopant": "B", "codopant": "Ba", "share": 25}, "added_cations_1e14_per_cm2": {"B": 5.44, "Ba": 1.81}, "method": "Learned potentials made this structure. NEP89 quenched the two films, and PET-MAD relaxed them, and then, with every mass set to 25 u, melted the middle of the stack at 5000 K, held it at 3200 K for 4.5 ps, cooled it to 1400 K in 9 ps and then to 100 K, and relaxed it. r²SCAN at 500 eV (PAW, Γ point, dipole correction) then relaxed it for up to 12 steps, towards 0.12 eV/Å. Atoms tagged 0 stayed where the potentials put them, and those tagged 2 moved as one body. The undoped stacks' and crystalline oxides' values were calculated beforehand in the DFT code, with the same PAW files. A threshold shift is the vacuum step of a blank, which is the same stack with a layer of HfO₂, less this stack's.", "check_against_measurements": "This method missed its check: for six elements, differences between mean shifts were 0.32 V off, where 0.25 was allowed and predicting no change gives 0.44. That supports a large change's direction, and not its size. The other quantities are unchecked. No measured shift was compared for B. No measured shift was compared for Ba.", "limits": "There is no silicon channel, gate metal or fixed charge, and the layer was put at the interface by hand. The potentials have no explicit long-range electrostatics. PET-MAD's energies favour large dipoles more than r²SCAN's do, so it probably exaggerates differences between layers. The slab's free faces can set its gap. The melt's height is fixed by an assumed volume for each oxide, which the added thickness mostly repeats.", "note": "This is one small glass. Its step scatters from glass to glass by 0.6 to 1.2 V, depending on the layer, so only the mean of many is a prediction. A state's shares are as the DFT code divides it among the atoms, and another division would give other shares.", "zero_of_the_shifts": "The blank only adds HfO₂ to HfO₂, which should shift nothing, yet its vacuum step lies 0.26 ± 0.05 V from that of the stack with no layer, for an unknown cause. So the zero of these shifts is unsure by about that much, and those from the blank were mostly more negative than the measured ones.", "threshold_shift_of_all_cells_V": {"mean": -0.662, "standard_error": 0.083, "cells": 128, "mean_from_the_stack_with_no_layer": -0.397}, "r2SCAN": {"vacuum_step_hafnia_less_silica_eV": 1.046, "slab_gap_eV": 2.886, "highest_filled_state_shares": {"O": 0.96, "Si": 0.0, "Hf": 0.04, "B": 0.0, "Ba": 0.0}, "lowest_empty_state_shares": {"O": 0.61, "Si": 0.38, "Hf": 0.0, "B": 0.0, "Ba": 0.01}, "threshold_shift_V": -2.595, "largest_force_left_eV_per_angstrom": 0.11, "dopants": {"B": {"effective_coordination_number": 3.13, "oxygen_bond_angstrom": 1.395, "share_of_its_oxygens_on_Si": 0.18, "share_of_its_oxygens_on_Hf": 0.71}, "Ba": {"effective_coordination_number": 5.74, "oxygen_bond_angstrom": 2.696, "share_of_its_oxygens_on_Si": 0.33, "share_of_its_oxygens_on_Hf": 0.67}}, "Si_O_Si_bridges": 41, "oxygens_on_one_Si": 12, "O_O_bonds": 0}, "structure_from_the_learned_potentials": {"cell_angstrom": [10.5, 10.5, 29.0], "elements": "O O Si O O O O O O O Si O O O Si Si O O Si Si O O Si Si O O Si O Si Si O Si Si Si Si Si O Si Si O Si O Si O O O O O Si O O O O O O Si O O O O O O O Si O O Si O O O O O Hf O O Hf O O O O O Hf Hf Hf O Hf O O O O Hf O O O Hf O O Hf Hf O O O O O O O Hf O O O Hf Hf Hf O O O O O O O O Hf O O O Hf Hf Hf O Hf O Hf O O Hf O O O O Hf Hf Hf O O O B B O B B B Ba B O O O O Ba O O O O O", "tags": "0101110100101101000010010111110001110000000001010000111101111101111110002112122122111122222122111122112112122111211221212211211212222112112212211111111111111111111", "positions_angstrom": [[8.918, 8.432, 8.339], [3.054, 0.372, 12.1], [9.775, 1.052, 7.106], [7.725, 10.158, 10.092], [9.268, 8.187, 10.892], [5.511, 0.962, 10.977], [4.837, 8.443, 7.937], [7.631, 7.378, 12.834], [6.283, 1.078, 8.553], [0.777, 1.049, 6.518], [6.236, 6.399, 10.999], [5.702, 6.305, 5.509], [0.585, 10.367, 10.834], [4.883, 6.226, 9.886], [7.134, 6.383, 6.381], [0.445, 2.322, 15.359], [3.78, 4.45, 5.254], [2.109, 9.531, 5.394], [1.842, 8.138, 6.235], [5.511, 2.351, 7.908], [6.112, 8.51, 14.282], [2.535, 3.349, 7.208], [4.111, 5.93, 5.905], [8.191, 3.878, 10.434], [6.579, 3.515, 7.685], [10.068, 6.466, 12.509], [0.653, 0.925, 9.761], [5.357, 6.354, 12.372], [9.152, 7.784, 12.454], [8.185, 8.632, 9.802], [4.159, 5.885, 7.529], [8.142, 3.76, 7.407], [2.794, 3.078, 8.777], [1.863, 4.822, 14.282], [3.284, 5.416, 10.559], [10.018, 4.85, 12.629], [8.94, 2.442, 6.806], [2.239, 0.499, 6.092], [9.228, 8.556, 6.749], [8.087, 7.658, 5.979], [5.133, 6.892, 8.372], [8.111, 5.044, 6.382], [3.501, 2.99, 5.943], [4.367, 2.756, 8.976], [4.866, 2.257, 6.433], [0.121, 1.403, 14.05], [2.849, 6.98, 5.586], [7.127, 5.057, 10.851], [3.508, 9.333, 8.267], [3.264, 0.193, 7.373], [6.653, 6.576, 7.924], [2.259, 8.384, 7.804], [6.863, 7.69, 10.219], [2.524, 6.669, 11.023], [3.451, 5.154, 14.033], [4.31, 10.433, 11.313], [0.204, 7.961, 6.292], [2.519, 4.494, 9.49], [7.632, 2.353, 10.541], [5.825, 4.077, 13.611], [5.141, 9.322, 12.283], [2.279, 7.171, 16.762], [8.663, 4.085, 8.918], [6.831, 1.008, 10.086], [3.732, 9.713, 9.842], [9.542, 4.076, 11.286], [4.675, 4.932, 12.961], [1.793, 1.966, 9.405], [1.066, 4.471, 12.91], [9.102, 10.183, 6.497], [2.8, 1.732, 5.161], [9.939, 0.973, 8.726], [10.326, 7.846, 23.412], [4.624, 7.608, 19.666], [3.299, 10.355, 18.117], [6.826, 2.598, 23.415], [1.643, 7.89, 19.609], [1.579, 3.891, 23.787], [3.326, 1.122, 22.025], [6.907, 2.243, 15.169], [10.324, 9.097, 21.829], [3.326, 2.596, 23.413], [6.738, 8.448, 19.78], [10.008, 8.368, 19.729], [1.264, 6.232, 14.845], [8.327, 10.095, 17.752], [8.576, 1.452, 23.839], [3.326, 6.373, 22.027], [6.827, 6.372, 22.027], [8.574, 9.141, 23.787], [8.576, 5.26, 22.314], [9.738, 8.978, 13.338], [10.327, 6.375, 22.023], [1.575, 1.45, 23.837], [5.252, 0.813, 18.218], [6.797, 6.314, 14.851], [4.795, 2.512, 19.055], [1.393, 0.693, 18.32], [3.326, 7.846, 23.414], [5.076, 1.45, 23.838], [1.688, 10.474, 20.195], [6.254, 6.526, 18.58], [10.325, 1.124, 22.026], [1.321, 8.617, 15.131], [9.579, 2.868, 16.034], [5.077, 6.7, 23.839], [7.393, 4.164, 14.868], [6.825, 9.096, 21.83], [10.325, 3.847, 21.832], [10.376, 9.836, 18.239], [8.257, 6.033, 18.425], [10.422, 10.092, 14.86], [6.827, 7.845, 23.414], [5.093, 10.195, 20.147], [6.307, 9.51, 18.038], [5.072, 3.891, 23.788], [8.572, 3.892, 23.789], [5.306, 0.841, 16.216], [6.826, 1.123, 22.027], [7.41, 1.446, 18.093], [8.578, 6.7, 23.839], [5.076, 0.01, 22.314], [8.274, 8.13, 18.031], [7.781, 4.68, 16.839], [3.326, 3.846, 21.829], [3.603, 3.922, 19.732], [8.597, 3.027, 17.815], [1.575, 0.011, 22.312], [1.895, 5.084, 20.16], [5.076, 5.261, 22.315], [5.075, 9.14, 23.787], [8.574, 0.012, 22.314], [6.826, 3.845, 21.831], [5.084, 5.232, 20.253], [3.264, 9.132, 19.815], [1.574, 9.141, 23.785], [3.847, 5.631, 18.373], [0.749, 4.404, 17.826], [3.326, 9.095, 21.83], [10.326, 2.596, 23.415], [1.654, 6.148, 18.477], [1.575, 5.261, 22.315], [1.575, 6.7, 23.839], [8.54, 4.314, 19.314], [3.996, 4.378, 11.588], [6.827, 7.338, 13.987], [1.598, 7.361, 15.6], [1.03, 1.056, 16.296], [0.908, 3.235, 18.429], [5.741, 9.618, 13.486], [6.073, 1.16, 15.13], [4.95, 7.593, 16.496], [4.936, 6.219, 19.226], [10.403, 2.268, 18.572], [2.139, 2.667, 18.746], [10.222, 6.696, 18.488], [8.378, 7.158, 20.262], [1.846, 8.658, 12.238], [8.794, 10.158, 15.856], [8.411, 9.834, 19.978], [1.584, 3.501, 15.196], [8.974, 4.442, 13.774], [5.966, 0.373, 13.96]]}, "structure_after_r2SCAN": {"cell_angstrom": [10.5, 10.5, 29.0], "elements": "O O Si O O O O O O O Si O O O Si Si O O Si Si O O Si Si O O Si O Si Si O Si Si Si Si Si O Si Si O Si O Si O O O O O Si O O O O O O Si O O O O O O O Si O O Si O O O O O Hf O O Hf O O O O O Hf Hf Hf O Hf O O O O Hf O O O Hf O O Hf Hf O O O O O O O Hf O O O Hf Hf Hf O O O O O O O O Hf O O O Hf Hf Hf O Hf O Hf O O Hf O O O O Hf Hf Hf O O O B B O B B B Ba B O O O O Ba O O O O O", "tags": "0101110100101101000010010111110001110000000001010000111101111101111110002112122122111122222122111122112112122111211221212211211212222112112212211111111111111111111", "positions_angstrom": [[8.918, 8.432, 8.339], [3.088, 0.349, 12.114], [9.775, 1.052, 7.106], [7.75, 10.122, 10.078], [9.283, 8.12, 10.926], [5.54, 0.879, 10.986], [4.837, 8.443, 7.937], [7.659, 7.252, 12.839], [6.283, 1.078, 8.553], [0.777, 1.049, 6.518], [6.258, 6.353, 11.012], [5.702, 6.305, 5.509], [0.603, 10.324, 10.8], [4.9, 6.212, 9.883], [7.134, 6.383, 6.381], [0.655, 1.938, 15.366], [3.78, 4.45, 5.254], [2.109, 9.531, 5.394], [1.842, 8.138, 6.235], [5.511, 2.351, 7.908], [6.09, 8.328, 14.271], [2.535, 3.349, 7.208], [4.111, 5.93, 5.905], [8.205, 3.831, 10.435], [6.579, 3.515, 7.685], [10.088, 6.292, 12.476], [0.655, 0.919, 9.764], [5.373, 6.254, 12.376], [9.198, 7.63, 12.477], [8.214, 8.591, 9.831], [4.159, 5.885, 7.529], [8.142, 3.76, 7.407], [2.794, 3.078, 8.777], [1.919, 4.52, 14.291], [3.305, 5.391, 10.57], [10.058, 4.681, 12.647], [8.94, 2.442, 6.806], [2.239, 0.499, 6.092], [9.228, 8.556, 6.749], [8.087, 7.658, 5.979], [5.133, 6.892, 8.372], [8.111, 5.044, 6.382], [3.501, 2.99, 5.943], [4.367, 2.756, 8.976], [4.866, 2.257, 6.433], [0.313, 0.978, 14.089], [2.849, 6.98, 5.586], [7.146, 5.011, 10.842], [3.508, 9.333, 8.267], [3.264, 0.193, 7.373], [6.653, 6.576, 7.924], [2.259, 8.384, 7.804], [6.882, 7.652, 10.232], [2.562, 6.644, 11.057], [3.479, 4.968, 13.998], [4.332, 10.37, 11.334], [0.204, 7.961, 6.292], [2.522, 4.498, 9.482], [7.622, 2.318, 10.514], [5.878, 3.956, 13.571], [5.128, 9.218, 12.284], [2.43, 6.774, 16.793], [8.663, 4.085, 8.918], [6.842, 0.962, 10.081], [3.737, 9.689, 9.841], [9.559, 3.943, 11.286], [4.712, 4.803, 12.938], [1.792, 1.96, 9.392], [1.094, 4.256, 12.909], [9.102, 10.183, 6.497], [2.8, 1.732, 5.161], [9.939, 0.973, 8.726], [10.51, 7.36, 23.478], [4.794, 7.176, 19.703], [3.489, 9.922, 18.162], [7.009, 2.112, 23.48], [1.837, 7.446, 19.658], [1.762, 3.405, 23.852], [3.51, 0.637, 22.091], [6.944, 2.072, 15.189], [10.508, 8.611, 21.894], [3.51, 2.111, 23.478], [6.909, 8.002, 19.854], [10.209, 7.94, 19.792], [1.256, 5.848, 14.96], [8.505, 9.715, 17.894], [8.76, 0.966, 23.905], [3.51, 5.888, 22.093], [7.011, 5.887, 22.092], [8.758, 8.655, 23.852], [8.76, 4.775, 22.38], [9.834, 8.749, 13.409], [10.51, 5.889, 22.089], [1.758, 0.964, 23.903], [5.44, 0.416, 18.29], [6.855, 6.154, 14.858], [4.921, 2.055, 19.176], [1.588, 0.273, 18.389], [3.51, 7.361, 23.48], [5.259, 0.965, 23.904], [1.862, 10.029, 20.24], [6.425, 6.1, 18.632], [10.509, 0.638, 22.092], [1.418, 8.231, 15.194], [9.793, 2.498, 16.019], [5.26, 6.215, 23.904], [7.43, 3.99, 14.871], [7.009, 8.61, 21.896], [10.509, 3.362, 21.898], [10.572, 9.418, 18.273], [8.442, 5.648, 18.449], [10.548, 9.741, 15.031], [7.011, 7.36, 23.479], [5.271, 9.749, 20.214], [6.482, 9.12, 18.111], [5.255, 3.406, 23.853], [8.756, 3.407, 23.854], [5.444, 0.564, 16.279], [7.01, 0.638, 22.093], [7.568, 1.075, 18.136], [8.762, 6.214, 23.905], [5.26, -0.476, 22.38], [8.441, 7.74, 18.088], [7.952, 4.362, 16.811], [3.509, 3.361, 21.894], [3.754, 3.492, 19.815], [8.763, 2.647, 17.775], [1.758, -0.475, 22.377], [2.048, 4.638, 20.199], [5.259, 4.775, 22.38], [5.259, 8.655, 23.853], [8.758, -0.474, 22.379], [7.009, 3.36, 21.896], [5.246, 4.796, 20.303], [3.452, 8.702, 19.886], [1.758, 8.655, 23.85], [4.014, 5.213, 18.414], [0.907, 3.979, 17.852], [3.51, 8.609, 21.895], [10.51, 2.111, 23.48], [1.827, 5.714, 18.527], [1.759, 4.775, 22.38], [1.758, 6.215, 23.905], [8.733, 3.906, 19.278], [4.036, 4.31, 11.534], [6.852, 7.187, 13.999], [1.691, 6.972, 15.672], [1.232, 0.69, 16.338], [1.049, 2.803, 18.452], [5.749, 9.465, 13.502], [6.144, 0.954, 15.18], [5.07, 7.327, 16.625], [5.104, 5.778, 19.272], [10.538, 1.834, 18.568], [2.277, 2.247, 18.804], [10.407, 6.303, 18.514], [8.567, 6.74, 20.304], [1.873, 8.647, 12.287], [8.901, 9.825, 15.971], [8.605, 9.408, 20.055], [1.769, 3.128, 15.12], [9.024, 4.259, 13.793], [6.006, 0.203, 13.982]]}, "run_times": ["melt and quench of 2 cells with the learned potential PET-MAD, 64 runs (163 atoms): 2,264 to 5,945 s each on 4 vCPUs (AMD EPYC, Intel Xeon).", "r²SCAN relaxation, 128 runs (163 atoms): 100 to 1,123 s each on 16 vCPUs (AMD EPYC, Intel Xeon).", "HSE06 single point, 4 runs (163 atoms): 363 to 443 s each on 16 vCPUs (AMD EPYC)."]}